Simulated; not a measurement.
{"formula": "CoGa2O4", "space_group": "Imma", "property": "relaxed structure and ground state", "method": {"name": "PBE", "program": "dft", "in_general": "The crystal is relaxed with density functional theory in a plane-wave PAW code, using PBE, a GGA functional, with spin. DFT starts from a learned potential's guess (PET-MAD or PET-OMat) where that lies near the starting structure, and from the starting structure too where the guess goes far. A few collinear magnetic orders are tried wherever a moment survives, and the relaxation keeps the starting symmetry unless such an order lowers it. All this is at 0 K, for perfectly ordered crystals, without zero-point energy, spin–orbit coupling, a Hubbard U or long-range dispersion forces.", "caveats": ["The ground state's runs didn't search the filling of the open d or f shell, so a state of lower energy, perhaps with a gap, may have been missed.", "The real crystal is a cubic spinel with somewhat over half its Co on octahedral sites, mixed with Ga, and the rest on tetrahedral ones. This is an ordered model with all of it on octahedral sites, in Imma, whose a and b axes lie at 45° to the cube's."]}, "structure": {"cell": {"a": 5.792, "b": 6.012, "c": 8.497}, "sites": [["Co", "4c", 0.25, 0.25, 0.25], ["Ga", "4a", 0, 0, 0], ["Ga", "4e", 0, 0.25, 0.635], ["O", "8h", 0, 0.0058, 0.2353], ["O", "8i", 0.2359, 0.25, 1]], "relaxed_in": "PBE", "starting_structure": "a calculated one from the Alexandria database", "before_relaxation": {"space_group": "Imma", "cell": {"a": 5.86, "b": 6.003, "c": 8.452}, "sites": [["Co", "4c", 0.25, 0.25, 0.25], ["Ga", "4a", 0, 0, 0], ["Ga", "4e", 0, 0.25, 0.6348], ["O", "8h", 0, 0.0065, 0.2361], ["O", "8i", 0.2352, 0.25, 0.9984]]}}, "values": {"volume_Å3_per_atom": 10.57, "density_g_per_cm3": 5.89, "formation_energy_eV_per_atom": -1.481, "band_gap_eV": 0.0, "magnetic_order": "antiferromagnetic", "net_spin_moment_μB_per_formula_unit": 0.0, "largest_atomic_spin_moment_μB": 2.45}, "notes_on_the_results": {"notes": ["Relaxed CoGa₂O₄: space group Imma, 14 atoms in the primitive cell, 10.57 Å³ per atom, 5.89 g/cm³", "Neighbours: Co has 6 O (4 at 2.07 and 2 at 2.13 Å) [CoO₆ octahedron, angles 85 to 95°]. Ga1 has 6 O (2 at 2.00 and 4 at 2.03 Å) [GaO₆ octahedron, angles 85 to 95°]. Ga2 has 4 O (2 at 1.89 and 2 at 1.91 Å) [GaO₄ tetrahedron]. O1 has 2 Ga at 1.89 and 2.00 Å and 2 Co at 2.07 Å. O2 has 3 Ga (1 at 1.91 and 2 at 2.03 Å) and 1 Co at 2.13 Å. The shortest Co–Co distance is 2.90 Å, Co–Ga 2.98 Å and Ga–Ga 3.01 Å.", "Formation energy: −1.481 eV per atom, from ferromagnetic hcp Co (space group P6_3/mmc), α-Ga (space group Cmce) and O₂ molecules.", "Magnetism: antiferromagnetic, with no net moment. Spins are parallel out to 2.90 Å, and opposed in half of the Co–Co pairs at 5.20 Å and in none at 5.79 Å. The spins form alternating (011) layers, 4.9 Å apart. The moments within atomic spheres, whose radii are about 0.4 of each atom's shortest bond and so grow with it, are Co ±2.45, O1 ±0.11, O2 ±0.04 μB.", "This is the lowest state found from nine collinear starts. On the structure to which parallel spins first relaxed, rougher runs with fewer k-points give the states these energies in meV per Co, by the share of Co–Co pairs that are opposed: this order (none at 2.89 Å and half at 5.21 Å), −29; none at 2.89 Å and all at 5.21 Å, −13.2; all at 2.89 Å and none at 5.21 Å, −1.9; parallel, 0. With each relaxed and with the full k-points, this state lies 14.8 meV per Co below parallel spins. The list leaves out further states, from +0.5 up.", "Parallel spins gain 17.5 meV per Co by a distortion that changes the crystal's symmetry, to which an opposed order led, and the comparison allows for that.", "This order strains the crystal by up to 0.3% and shifts atoms by up to 0.02 Å, which is averaged out in the structure above.", "Band gap (PBE): none, as the valence and conduction bands overlap, by at least 0.03 eV. The density of states at the Fermi level, averaged over about 0.1 eV, is 0.06 per eV per atom."]}, "run_times": {"this_calculation": ["The learned potential PET-OMat, first guess at the structure, which DFT may not use (14 atoms): 7 s on 4 vCPUs (AMD EPYC).", "PBE single point, 7 runs: from 3 s (14 atoms, 5×5×5 k-mesh, light settings) to 38 s (28 atoms, 64 k-points, spin-polarised, light settings) on 4 vCPUs (AMD EPYC), summing to 2.0 min.", "PBE single point, 12 runs (spin-polarised): from 5 s (28 atoms, 64 k-points, light settings) to 66 s (28 atoms, 288 k-points) on 16 vCPUs (AMD EPYC), summing to 4.7 min.", "PBE single point (28 atoms, 288 k-points, spin-polarised): 2.5 min on 32 vCPUs (AMD EPYC).", "PBE relaxation, 4 runs: from 16 s (14 atoms, 288 k-points, 8 steps) to 5.1 min (28 atoms, 147 k-points, spin-polarised, 8 steps) on 16 vCPUs (AMD EPYC), summing to 9.5 min.", "PBE single point with band energies, 2 runs (28 atoms, 288 k-points, spin-polarised): 59 s (bands at 32 k-points) and 97 s (bands at 237 k-points) on 16 vCPUs (AMD EPYC).", "Together these used 6.0 vCPU-hours."]}}